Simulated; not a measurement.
{"formula": "KCu4As2", "space_group": "R-3m", "property": "Bader charges", "method": {"name": "r²SCAN, with Bader's analysis of the density", "program": "our DFT code", "known_error": "In our tests on over 100 crystals, our DFT code's and VASP's mean charges of an element differed by 0.01 e in the median, and by about 0.3 e at most, in perchlorates, where our DFT code's match a calculation with all the electrons."}, "notes": ["Sites are numbered by element in the order of the structure's list, and are given only where an element's atoms differ by 0.05 e or more.", "A Bader charge is not an oxidation state: in a salt it's usually smaller, and in an alloy it also counts how the atoms share the space.", "Our own script averages the atoms' charges, and gives any maximum of the density on a bond between two like atoms of a non-metal or metalloid to those atoms.", "Electrons between the atoms, as in an electride, count as an atom's unless the density has a maximum there."], "values": {"mean_charges_e": {"K": 0.77, "Cu": 0.14, "As": -0.67}, "charges_of_unlike_sites_e": {"Cu1": 0.19, "Cu2": 0.1}, "mean_basin_volumes_Å3": {"K": 21.5, "Cu": 13.0, "As": 25.7}}, "structure": {"cell": {"a": 4.086, "c": 25.89}, "sites": [["K", "3a", 0, 0, 0], ["Cu", "6c", 0, 0, 0.1455], ["Cu", "6c", 0, 0, 0.4467], ["As", "6c", 0, 0, 0.2409]], "relaxed_in": "r²SCAN", "starting_structure": "a calculated one from the Materials Project"}, "ground_state": {"method": "r²SCAN", "program": "our DFT code", "energy_above_hull_meV_per_atom": 0, "magnetic_order": "none"}, "run_times": {"this_property": ["Our DFT code, r²SCAN single point with Bader charges (7 atoms, 722 k-points): 15 s on 4 vCPUs (AMD EPYC)."]}}